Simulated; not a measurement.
{"formula": "Y2NiRh3Ge4", "space_group": "P-4m2", "property": "relaxed structure and formation energy", "method": {"name": "r²SCAN", "program": "dft", "known_error": "On magnetic metals in our tests, it missed measured formation enthalpies by 0.08 eV per atom and volumes by 2% on average. Its competing phases and elements may have used any of our builds. Put on one zero, their energies agreed within 0.13 meV per atom in nine of ten, but about one magnetic run in fifty ended in another state."}, "notes": ["A learned potential took the relaxation's first steps, and DFT finished it. No distortion of lower symmetry was looked for, except any that an order of spins or orbitals brings, so the crystal may be unstable against one.", "The hull is built from a list of measured and predicted phases of these elements, in the same method. Most of those were relaxed by a learned potential and then loosely by DFT, which in a few left the potential's cell as it was.", "In our tests the cohesive energies of 22 transition metals missed by 0.4 eV per atom on average, and a compound carries its elements' errors in proportion.", "The states at the Fermi level are averaged over about 0.1 eV.", "A label such as Rh1 counts that element's sites, in the structure's order.", "The formation energy is relative to hcp Y (ferromagnetic in r²SCAN, unlike the real metal; the moments lower that metal by about 40 meV per Y atom), ferromagnetic fcc Ni, fcc Rh and diamond Ge.", "Our list of phases has no other structure of this formula, so none was compared.", "r²SCAN can give a metal moments that are too large, or that the real one lacks, and can choose the wrong order."], "caution": "Some of these results are doubtful; see the notes after them.", "values": {"formation_energy_eV_per_atom": -0.877, "energy_above_hull_meV_per_atom": 19, "cohesive_energy_eV_per_atom": 5.35, "band_gap_eV": 0.0, "states_at_fermi_level_per_eV_per_atom": 0.45, "unenhanced_sommerfeld_coefficient_mJ_per_K2_per_mol_of_atoms": 1.06, "density_g_per_cm3": 8.12, "volume_Å3_per_atom": 17.09, "magnetic_order": "ferromagnetic", "kind_of_order_is_decided_in_this_method": false, "net_moment_μB_per_formula_unit": 0.96, "dimensions_of_bonding": 3, "is_polar": false, "nearest_neighbours_Å": {"Ni–Ge": 2.41, "Rh–Ge": 2.41, "Y–Ge": 3.15}, "neighbours": {"Y": "8 Ge (4 at 3.15 and 4 at 3.16 Å), 2 Ni at 3.24 Å and 6 Rh (2 at 3.24 and 4 at 3.30 Å)", "Ni": "4 Ge at 2.41 Å, 4 Rh at 2.89 Å and 4 Y at 3.24 Å", "Rh1": "4 Ge at 2.41 Å, 4 Ni at 2.89 Å and 4 Y at 3.24 Å", "Rh2 and Rh3": "4 Ge at 2.44 Å, 4 Rh at 2.89 Å and 4 Y at 3.30 Å", "Ge1": "4 Rh at 2.44 Å, 1 Ge at 2.51 Å and 4 Y at 3.16 Å", "Ge2": "2 Ni at 2.41 Å, 2 Rh at 2.41 Å, 1 Ge at 2.51 Å and 4 Y at 3.15 Å"}, "lowest_mixture_of_other_formulas": [{"formula": "YRh2Ge2", "space_group": "I4/mmm", "share_of_atoms": 0.75, "formation_energy_eV_per_atom": -0.955, "structure_is_from": "the Materials Project"}, {"formula": "YNi2Ge2", "space_group": "I4/mmm", "share_of_atoms": 0.25, "formation_energy_eV_per_atom": -0.717, "structure_is_from": "the Materials Project"}], "energy_above_that_mixture_meV_per_atom": 19}, "structure": {"cell": {"a": 4.089, "c": 10.219}, "sites": [["Y", "2g", 0, 0.5, 0.2464], ["Ni", "1a", 0, 0, 0], ["Rh", "1b", 0.5, 0.5, 0], ["Rh", "1c", 0.5, 0.5, 0.5], ["Rh", "1d", 0, 0, 0.5], ["Ge", "2g", 0, 0.5, 0.63], ["Ge", "2g", 0, 0.5, 0.8752]], "relaxed_in": "r²SCAN", "before_relaxation": {"source": "a calculated one, made by putting other elements into a structure from the Materials Project or the Crystallography Open Database and relaxing it with the learned potential PET-OMat", "space_group": "P-4m2", "cell": {"a": 4.116, "c": 10.293}, "sites": [["Y", "2g", 0, 0.5, 0.2483], ["Ni", "1a", 0, 0, 0], ["Rh", "1b", 0.5, 0.5, 0], ["Rh", "1c", 0.5, 0.5, 0.5], ["Rh", "1d", 0, 0, 0.5], ["Ge", "2g", 0, 0.5, 0.6303], ["Ge", "2g", 0, 0.5, 0.8752]]}}, "notes_on_the_results": {"notes": ["The magnetic order is undecided, since the lowest states are too close to rank with confidence."]}, "run_times": {"relaxation_and_ground_state": ["The learned potential PET-OMat, first guess at the structure, which DFT may not use (10 atoms): 5 s on 4 vCPUs (Intel Xeon).", "r²SCAN single point, 14 runs: from 8 s (10 atoms, 196 k-points, light settings) to 4.0 min (40 atoms, 50 k-points, spin-polarised, light settings) on 4 vCPUs, summing to 19 min.", "r²SCAN single point, 2 runs (spin-polarised): 23 s (20 atoms, 108 k-points, light settings) and 30 s (10 atoms, 576 k-points) on 16 vCPUs.", "r²SCAN relaxation (10 atoms, 256 k-points, spin-polarised, 5 steps): 75 s on 4 vCPUs (Intel Xeon 6975P-C).", "r²SCAN single point (20 atoms, 128 k-points, spin-polarised, light settings): 79 s on 16 vCPUs (Intel Xeon 6975P-C).", "r²SCAN single point (20 atoms, 108 k-points, spin-polarised, light settings): 5.8 min on 4 vCPUs (Intel Xeon Platinum 8488C).", "r²SCAN single point with band energies (10 atoms, 576 k-points, bands at 148 k-points, spin-polarised): 76 s on 4 vCPUs (AMD EPYC 9R45).", "Together these used 2.4 vCPU-hours."]}}